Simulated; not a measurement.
{"series": "Pairs of H in oxygen vacancies in amorphous In–Ga–Zn oxide (In:Ga:Zn = 4:1:1)", "what_changes": "the site, named by the metals about the O that was taken out", "about": "These values are gathered from the members' own records, and the series may have further members that aren't given here. A pair of members is compared in the methods that have both. The methods disagree on it if two put it in opposite orders, each by more than any stated margin, and it's otherwise too close to tell if one is within that margin. Signs are counted likewise. A percentage is null where the mean size is within the margin. Agreement between methods doesn't show that they're right.", "quantities": [{"quantity": "the level (+2/0) from the conduction edge, in eV", "methods_and_checks": ["Plane-wave PAW DFT, in periodic amorphous cells of about 72 metal atoms that a learned potential quenched and r²SCAN relaxed. r²SCAN found the structures, and the hybrids are single points there. DD-PBE0 has 1/ε∞ of exact exchange, and HISS is a double range-separated hybrid. \"HSE06, relaxed\" is no single point, but has each structure converged again in HSE06. At each charge DFT relaxed starting structures about the site, and for a full shell that stayed there a learned potential proposed more. The lowest form at the site was taken, which needn't be the lowest in the cell. Where hops were searched, it then settled, step by step, into any lower minimum that it reaches with its electrons kept, either over less than 0.2 eV or, if that minimum is no hop away, by a way no higher than its lowest hop. Values are for the settled form unless they say otherwise. At charge 0 only forms with both H on metals were searched, and others may lie lower. At +2, which was searched less widely, the pair is H₂, or one H on metal with a hydroxyl near it. A formation energy has the Fermi level at the conduction edge, counts O from ½O₂ and H from ½H₂ at rest, and has Kumagai and Oba's correction for a charge's images. A level (q/q′) is the Fermi level at which those charges tie. Levels are counted from the same method's conduction edge in the perfect cell, with its atoms at rest, so a negative one is in the gap and a positive one in the band. A site that has no such form, as one that traps nothing, has no value. From each method's conduction edge, 29 levels lay on average 0.57 eV higher in r²SCAN than in the RPA with G₀W₀'s edge, and 0.40 higher in HSE06 (19 and 14% of G₀W₀'s gap). DD-PBE0's and HISS's differed from the RPA's by 2 and 5% of it (root mean squares), though their gaps are 17% wider. In a larger sample r²SCAN's offset from the RPA was about 60% greater in Ga₂O₃ than in In-rich films, and HSE06's 35% (from seven and eight levels), so both probably understate a fall in levels with Ga. Shallow forms may ionise in a larger cell, and are commonest in films with little Ga. We found no measured thermodynamic level or formation energy of this defect in an amorphous film, so those and their trends with composition are unchecked. HSE06's gap of amorphous InGaZnO₄ is 21% under measured ones, and DD-PBE0's and HISS's are 8 to 9% over."], "members": [{"member": "cell 1, site 98 (In4)", "r²SCAN": 1.14, "HSE06": 0.96, "DD-PBE0": 0.63, "HISS": 0.5, "HSE06, relaxed": 0.92}, {"member": "cell 2, site 171 (In3Ga)", "r²SCAN": 1.22, "HSE06": 1.18, "DD-PBE0": 0.85, "HISS": 0.93, "HSE06, relaxed": 1.13}, {"member": "cell 3, site 166 (In2GaZn)", "r²SCAN": 1.19, "HSE06": 1.11, "DD-PBE0": 0.78, "HISS": 0.76, "HSE06, relaxed": 1.08}, {"member": "cell 4, site 133 (In3Zn)", "r²SCAN": 0.7, "HSE06": 0.55, "DD-PBE0": 0.22, "HISS": 0.13, "HSE06, relaxed": 0.5}, {"member": "cell 5, site 103 (In3)", "r²SCAN": 0.96, "HSE06": 0.79, "DD-PBE0": 0.46, "HISS": 0.4}, {"member": "cell 6, site 86 (In3Zn)", "r²SCAN": 1.12, "HSE06": 0.94, "DD-PBE0": 0.61, "HISS": 0.53, "HSE06, relaxed": 0.87}, {"member": "cell 7, site 169 (In4)", "r²SCAN": 0.98, "HSE06": 0.79, "DD-PBE0": 0.46, "HISS": 0.4, "HSE06, relaxed": 0.74}], "agreement": {"margin": 0.05, "all methods": {"on_each_member's_sign": {"agree": 7, "disagree": 0}, "on_each_pair's_order": {"agree": 17, "disagree": 0, "too_close_to_tell": 4}}, "HSE06 against r²SCAN": {"on_each_member's_sign": {"agree": 7, "disagree": 0}, "on_each_pair's_order": {"agree": 17, "disagree": 0, "too_close_to_tell": 4}, "mean_difference": -0.141, "mean_absolute_difference_as_percent_of_the_mean_size": 13.5, "mean_absolute_difference_in_changes_between_members_as_percent_of_their_mean_size": 31.2}, "DD-PBE0 against r²SCAN": {"on_each_member's_sign": {"agree": 7, "disagree": 0}, "on_each_pair's_order": {"agree": 17, "disagree": 0, "too_close_to_tell": 4}, "mean_difference": -0.471, "mean_absolute_difference_as_percent_of_the_mean_size": 45.1, "mean_absolute_difference_in_changes_between_members_as_percent_of_their_mean_size": 31.2}, "HISS against r²SCAN": {"on_each_member's_sign": {"agree": 7, "disagree": 0}, "on_each_pair's_order": {"agree": 17, "disagree": 0, "too_close_to_tell": 4}, "mean_difference": -0.523, "mean_absolute_difference_as_percent_of_the_mean_size": 50.1, "mean_absolute_difference_in_changes_between_members_as_percent_of_their_mean_size": 63.8}, "HSE06, relaxed against r²SCAN": {"on_each_member's_sign": {"agree": 6, "disagree": 0}, "on_each_pair's_order": {"agree": 12, "disagree": 0, "too_close_to_tell": 3}, "mean_difference": -0.185, "mean_absolute_difference_as_percent_of_the_mean_size": 17.5, "mean_absolute_difference_in_changes_between_members_as_percent_of_their_mean_size": 37.2}}}, {"quantity": "the level (+2/0) from the conduction edge once each charge has made the most downhill of its lowest few hops, if any, in eV", "methods_and_checks": ["Plane-wave PAW DFT, in periodic amorphous cells of about 72 metal atoms that a learned potential quenched and r²SCAN relaxed. r²SCAN found the structures, and the hybrids are single points there. DD-PBE0 has 1/ε∞ of exact exchange, and HISS is a double range-separated hybrid. \"HSE06, relaxed\" is no single point, but has each structure converged again in HSE06. At each charge DFT relaxed starting structures about the site, and for a full shell that stayed there a learned potential proposed more. The lowest form at the site was taken, which needn't be the lowest in the cell. Where hops were searched, it then settled, step by step, into any lower minimum that it reaches with its electrons kept, either over less than 0.2 eV or, if that minimum is no hop away, by a way no higher than its lowest hop. Values are for the settled form unless they say otherwise. At charge 0 only forms with both H on metals were searched, and others may lie lower. At +2, which was searched less widely, the pair is H₂, or one H on metal with a hydroxyl near it. A formation energy has the Fermi level at the conduction edge, counts O from ½O₂ and H from ½H₂ at rest, and has Kumagai and Oba's correction for a charge's images. A level (q/q′) is the Fermi level at which those charges tie. Levels are counted from the same method's conduction edge in the perfect cell, with its atoms at rest, so a negative one is in the gap and a positive one in the band. A site that has no such form, as one that traps nothing, has no value. From each method's conduction edge, 29 levels lay on average 0.57 eV higher in r²SCAN than in the RPA with G₀W₀'s edge, and 0.40 higher in HSE06 (19 and 14% of G₀W₀'s gap). DD-PBE0's and HISS's differed from the RPA's by 2 and 5% of it (root mean squares), though their gaps are 17% wider. In a larger sample r²SCAN's offset from the RPA was about 60% greater in Ga₂O₃ than in In-rich films, and HSE06's 35% (from seven and eight levels), so both probably understate a fall in levels with Ga. Shallow forms may ionise in a larger cell, and are commonest in films with little Ga. We found no measured thermodynamic level or formation energy of this defect in an amorphous film, so those and their trends with composition are unchecked. HSE06's gap of amorphous InGaZnO₄ is 21% under measured ones, and DD-PBE0's and HISS's are 8 to 9% over."], "members": [{"member": "cell 1, site 98 (In4)", "r²SCAN": 1.06, "HSE06": 1.01, "DD-PBE0": 0.7, "HISS": 0.83, "HSE06, relaxed": 0.94}, {"member": "cell 2, site 171 (In3Ga)", "r²SCAN": 1.06, "HSE06": 0.97, "DD-PBE0": 0.64, "HISS": 0.68, "HSE06, relaxed": 0.93}, {"member": "cell 3, site 166 (In2GaZn)", "r²SCAN": 1.19, "HSE06": 1.11, "DD-PBE0": 0.78, "HISS": 0.76, "HSE06, relaxed": 1.08}, {"member": "cell 4, site 133 (In3Zn)", "r²SCAN": 0.7, "HSE06": 0.55, "DD-PBE0": 0.22, "HISS": 0.13, "HSE06, relaxed": 0.5}, {"member": "cell 5, site 103 (In3)", "r²SCAN": 0.96, "HSE06": 0.79, "DD-PBE0": 0.46, "HISS": 0.4}, {"member": "cell 6, site 86 (In3Zn)", "r²SCAN": 1.03, "HSE06": 0.9, "DD-PBE0": 0.57, "HISS": 0.6, "HSE06, relaxed": 0.83}, {"member": "cell 7, site 169 (In4)", "r²SCAN": 0.91, "HSE06": 0.77, "DD-PBE0": 0.43, "HISS": 0.37, "HSE06, relaxed": 0.73}], "agreement": {"margin": 0.05, "all methods": {"on_each_member's_sign": {"agree": 7, "disagree": 0}, "on_each_pair's_order": {"agree": 16, "disagree": 1, "too_close_to_tell": 4}}, "HSE06 against r²SCAN": {"on_each_member's_sign": {"agree": 7, "disagree": 0}, "on_each_pair's_order": {"agree": 17, "disagree": 0, "too_close_to_tell": 4}, "mean_difference": -0.116, "mean_absolute_difference_as_percent_of_the_mean_size": 11.7, "mean_absolute_difference_in_changes_between_members_as_percent_of_their_mean_size": 29.4}, "DD-PBE0 against r²SCAN": {"on_each_member's_sign": {"agree": 7, "disagree": 0}, "on_each_pair's_order": {"agree": 17, "disagree": 0, "too_close_to_tell": 4}, "mean_difference": -0.444, "mean_absolute_difference_as_percent_of_the_mean_size": 45.0, "mean_absolute_difference_in_changes_between_members_as_percent_of_their_mean_size": 33.2}, "HISS against r²SCAN": {"on_each_member's_sign": {"agree": 7, "disagree": 0}, "on_each_pair's_order": {"agree": 16, "disagree": 1, "too_close_to_tell": 4}, "mean_difference": -0.449, "mean_absolute_difference_as_percent_of_the_mean_size": 45.4, "mean_absolute_difference_in_changes_between_members_as_percent_of_their_mean_size": 79.7}, "HSE06, relaxed against r²SCAN": {"on_each_member's_sign": {"agree": 6, "disagree": 0}, "on_each_pair's_order": {"agree": 12, "disagree": 0, "too_close_to_tell": 3}, "mean_difference": -0.157, "mean_absolute_difference_as_percent_of_the_mean_size": 15.8, "mean_absolute_difference_in_changes_between_members_as_percent_of_their_mean_size": 25.3}}}, {"quantity": "the formation energy at charge +2, in eV", "methods_and_checks": ["Plane-wave PAW DFT, in periodic amorphous cells of about 72 metal atoms that a learned potential quenched and r²SCAN relaxed. r²SCAN found the structures, and the hybrids are single points there. DD-PBE0 has 1/ε∞ of exact exchange, and HISS is a double range-separated hybrid. \"HSE06, relaxed\" is no single point, but has each structure converged again in HSE06. At each charge DFT relaxed starting structures about the site, and for a full shell that stayed there a learned potential proposed more. The lowest form at the site was taken, which needn't be the lowest in the cell. Where hops were searched, it then settled, step by step, into any lower minimum that it reaches with its electrons kept, either over less than 0.2 eV or, if that minimum is no hop away, by a way no higher than its lowest hop. Values are for the settled form unless they say otherwise. At charge 0 only forms with both H on metals were searched, and others may lie lower. At +2, which was searched less widely, the pair is H₂, or one H on metal with a hydroxyl near it. A formation energy has the Fermi level at the conduction edge, counts O from ½O₂ and H from ½H₂ at rest, and has Kumagai and Oba's correction for a charge's images. A level (q/q′) is the Fermi level at which those charges tie. Levels are counted from the same method's conduction edge in the perfect cell, with its atoms at rest, so a negative one is in the gap and a positive one in the band. A site that has no such form, as one that traps nothing, has no value. From each method's conduction edge, 29 levels lay on average 0.57 eV higher in r²SCAN than in the RPA with G₀W₀'s edge, and 0.40 higher in HSE06 (19 and 14% of G₀W₀'s gap). DD-PBE0's and HISS's differed from the RPA's by 2 and 5% of it (root mean squares), though their gaps are 17% wider. In a larger sample r²SCAN's offset from the RPA was about 60% greater in Ga₂O₃ than in In-rich films, and HSE06's 35% (from seven and eight levels), so both probably understate a fall in levels with Ga. Shallow forms may ionise in a larger cell, and are commonest in films with little Ga. We found no measured thermodynamic level or formation energy of this defect in an amorphous film, so those and their trends with composition are unchecked. HSE06's gap of amorphous InGaZnO₄ is 21% under measured ones, and DD-PBE0's and HISS's are 8 to 9% over."], "members": [{"member": "cell 1, site 98 (In4)", "r²SCAN": 1.81, "HSE06": 2.0, "DD-PBE0": 2.66, "HISS": 3.02, "HSE06, relaxed": 2.1}, {"member": "cell 2, site 171 (In3Ga)", "r²SCAN": 1.84, "HSE06": 1.8, "DD-PBE0": 2.46, "HISS": 2.59, "HSE06, relaxed": 1.89}, {"member": "cell 3, site 166 (In2GaZn)", "r²SCAN": 1.45, "HSE06": 1.5, "DD-PBE0": 2.16, "HISS": 2.39, "HSE06, relaxed": 1.56}, {"member": "cell 4, site 133 (In3Zn)", "r²SCAN": 1.86, "HSE06": 1.94, "DD-PBE0": 2.6, "HISS": 2.9, "HSE06, relaxed": 2.01}, {"member": "cell 5, site 103 (In3)", "r²SCAN": 2.57, "HSE06": 2.67, "DD-PBE0": 3.34, "HISS": 3.62}, {"member": "cell 6, site 86 (In3Zn)", "r²SCAN": 1.99, "HSE06": 2.1, "DD-PBE0": 2.76, "HISS": 3.05, "HSE06, relaxed": 2.24}, {"member": "cell 7, site 169 (In4)", "r²SCAN": 2.35, "HSE06": 2.49, "DD-PBE0": 3.16, "HISS": 3.5, "HSE06, relaxed": 2.6}], "agreement": {"margin": 0.05, "all methods": {"on_each_member's_sign": {"agree": 7, "disagree": 0}, "on_each_pair's_order": {"agree": 17, "disagree": 0, "too_close_to_tell": 4}}, "HSE06 against r²SCAN": {"on_each_member's_sign": {"agree": 7, "disagree": 0}, "on_each_pair's_order": {"agree": 18, "disagree": 0, "too_close_to_tell": 3}, "mean_difference": 0.09, "mean_absolute_difference_as_percent_of_the_mean_size": 5.1, "mean_absolute_difference_in_changes_between_members_as_percent_of_their_mean_size": 19.6}, "DD-PBE0 against r²SCAN": {"on_each_member's_sign": {"agree": 7, "disagree": 0}, "on_each_pair's_order": {"agree": 18, "disagree": 0, "too_close_to_tell": 3}, "mean_difference": 0.753, "mean_absolute_difference_as_percent_of_the_mean_size": 38.0, "mean_absolute_difference_in_changes_between_members_as_percent_of_their_mean_size": 20.0}, "HISS against r²SCAN": {"on_each_member's_sign": {"agree": 7, "disagree": 0}, "on_each_pair's_order": {"agree": 17, "disagree": 0, "too_close_to_tell": 4}, "mean_difference": 1.03, "mean_absolute_difference_as_percent_of_the_mean_size": 51.9, "mean_absolute_difference_in_changes_between_members_as_percent_of_their_mean_size": 39.7}, "HSE06, relaxed against r²SCAN": {"on_each_member's_sign": {"agree": 6, "disagree": 0}, "on_each_pair's_order": {"agree": 12, "disagree": 0, "too_close_to_tell": 3}, "mean_difference": 0.183, "mean_absolute_difference_as_percent_of_the_mean_size": 9.7, "mean_absolute_difference_in_changes_between_members_as_percent_of_their_mean_size": 34.0}}}, {"quantity": "the formation energy at charge 0, in eV", "methods_and_checks": ["Plane-wave PAW DFT, in periodic amorphous cells of about 72 metal atoms that a learned potential quenched and r²SCAN relaxed. r²SCAN found the structures, and the hybrids are single points there. DD-PBE0 has 1/ε∞ of exact exchange, and HISS is a double range-separated hybrid. \"HSE06, relaxed\" is no single point, but has each structure converged again in HSE06. At each charge DFT relaxed starting structures about the site, and for a full shell that stayed there a learned potential proposed more. The lowest form at the site was taken, which needn't be the lowest in the cell. Where hops were searched, it then settled, step by step, into any lower minimum that it reaches with its electrons kept, either over less than 0.2 eV or, if that minimum is no hop away, by a way no higher than its lowest hop. Values are for the settled form unless they say otherwise. At charge 0 only forms with both H on metals were searched, and others may lie lower. At +2, which was searched less widely, the pair is H₂, or one H on metal with a hydroxyl near it. A formation energy has the Fermi level at the conduction edge, counts O from ½O₂ and H from ½H₂ at rest, and has Kumagai and Oba's correction for a charge's images. A level (q/q′) is the Fermi level at which those charges tie. Levels are counted from the same method's conduction edge in the perfect cell, with its atoms at rest, so a negative one is in the gap and a positive one in the band. A site that has no such form, as one that traps nothing, has no value. From each method's conduction edge, 29 levels lay on average 0.57 eV higher in r²SCAN than in the RPA with G₀W₀'s edge, and 0.40 higher in HSE06 (19 and 14% of G₀W₀'s gap). DD-PBE0's and HISS's differed from the RPA's by 2 and 5% of it (root mean squares), though their gaps are 17% wider. In a larger sample r²SCAN's offset from the RPA was about 60% greater in Ga₂O₃ than in In-rich films, and HSE06's 35% (from seven and eight levels), so both probably understate a fall in levels with Ga. Shallow forms may ionise in a larger cell, and are commonest in films with little Ga. We found no measured thermodynamic level or formation energy of this defect in an amorphous film, so those and their trends with composition are unchecked. HSE06's gap of amorphous InGaZnO₄ is 21% under measured ones, and DD-PBE0's and HISS's are 8 to 9% over."], "members": [{"member": "cell 1, site 98 (In4)", "r²SCAN": 4.1, "HSE06": 3.92, "DD-PBE0": 3.92, "HISS": 4.02, "HSE06, relaxed": 3.93}, {"member": "cell 2, site 171 (In3Ga)", "r²SCAN": 4.29, "HSE06": 4.16, "DD-PBE0": 4.16, "HISS": 4.45, "HSE06, relaxed": 4.14}, {"member": "cell 3, site 166 (In2GaZn)", "r²SCAN": 3.83, "HSE06": 3.72, "DD-PBE0": 3.72, "HISS": 3.9, "HSE06, relaxed": 3.72}, {"member": "cell 4, site 133 (In3Zn)", "r²SCAN": 3.26, "HSE06": 3.04, "DD-PBE0": 3.04, "HISS": 3.16, "HSE06, relaxed": 3.02}, {"member": "cell 5, site 103 (In3)", "r²SCAN": 4.5, "HSE06": 4.25, "DD-PBE0": 4.26, "HISS": 4.42, "HSE06, relaxed": 4.26}, {"member": "cell 6, site 86 (In3Zn)", "r²SCAN": 4.23, "HSE06": 3.98, "DD-PBE0": 3.97, "HISS": 4.1, "HSE06, relaxed": 3.97}, {"member": "cell 7, site 169 (In4)", "r²SCAN": 4.3, "HSE06": 4.07, "DD-PBE0": 4.08, "HISS": 4.31, "HSE06, relaxed": 4.08}], "agreement": {"margin": 0.05, "all methods": {"on_each_member's_sign": {"agree": 7, "disagree": 0}, "on_each_pair's_order": {"agree": 18, "disagree": 0, "too_close_to_tell": 3}}, "HSE06 against r²SCAN": {"on_each_member's_sign": {"agree": 7, "disagree": 0}, "on_each_pair's_order": {"agree": 20, "disagree": 0, "too_close_to_tell": 1}, "mean_difference": -0.196, "mean_absolute_difference_as_percent_of_the_mean_size": 4.8, "mean_absolute_difference_in_changes_between_members_as_percent_of_their_mean_size": 14.6}, "DD-PBE0 against r²SCAN": {"on_each_member's_sign": {"agree": 7, "disagree": 0}, "on_each_pair's_order": {"agree": 19, "disagree": 0, "too_close_to_tell": 2}, "mean_difference": -0.194, "mean_absolute_difference_as_percent_of_the_mean_size": 4.8, "mean_absolute_difference_in_changes_between_members_as_percent_of_their_mean_size": 14.6}, "HISS against r²SCAN": {"on_each_member's_sign": {"agree": 7, "disagree": 0}, "on_each_pair's_order": {"agree": 19, "disagree": 0, "too_close_to_tell": 2}, "mean_difference": -0.0214, "mean_absolute_difference_as_percent_of_the_mean_size": 2.2, "mean_absolute_difference_in_changes_between_members_as_percent_of_their_mean_size": 26.8}, "HSE06, relaxed against r²SCAN": {"on_each_member's_sign": {"agree": 7, "disagree": 0}, "on_each_pair's_order": {"agree": 19, "disagree": 0, "too_close_to_tell": 2}, "mean_difference": -0.199, "mean_absolute_difference_as_percent_of_the_mean_size": 4.9, "mean_absolute_difference_in_changes_between_members_as_percent_of_their_mean_size": 14.4}}}, {"quantity": "the energy of filling the same site's vacancy from H₂, from charge 0 to 0, for each H and with electrons at the conduction edge, in eV", "methods_and_checks": ["Plane-wave PAW DFT, in periodic amorphous cells of about 72 metal atoms that a learned potential quenched and r²SCAN relaxed. r²SCAN found the structures, and the hybrids are single points there. DD-PBE0 has 1/ε∞ of exact exchange, and HISS is a double range-separated hybrid. \"HSE06, relaxed\" is no single point, but has each structure converged again in HSE06. At each charge DFT relaxed starting structures about the site, and for a full shell that stayed there a learned potential proposed more. The lowest form at the site was taken, which needn't be the lowest in the cell. Where hops were searched, it then settled, step by step, into any lower minimum that it reaches with its electrons kept, either over less than 0.2 eV or, if that minimum is no hop away, by a way no higher than its lowest hop. Values are for the settled form unless they say otherwise. At charge 0 only forms with both H on metals were searched, and others may lie lower. At +2, which was searched less widely, the pair is H₂, or one H on metal with a hydroxyl near it. A formation energy has the Fermi level at the conduction edge, counts O from ½O₂ and H from ½H₂ at rest, and has Kumagai and Oba's correction for a charge's images. A level (q/q′) is the Fermi level at which those charges tie. Levels are counted from the same method's conduction edge in the perfect cell, with its atoms at rest, so a negative one is in the gap and a positive one in the band. A site that has no such form, as one that traps nothing, has no value. From each method's conduction edge, 29 levels lay on average 0.57 eV higher in r²SCAN than in the RPA with G₀W₀'s edge, and 0.40 higher in HSE06 (19 and 14% of G₀W₀'s gap). DD-PBE0's and HISS's differed from the RPA's by 2 and 5% of it (root mean squares), though their gaps are 17% wider. In a larger sample r²SCAN's offset from the RPA was about 60% greater in Ga₂O₃ than in In-rich films, and HSE06's 35% (from seven and eight levels), so both probably understate a fall in levels with Ga. Shallow forms may ionise in a larger cell, and are commonest in films with little Ga. We found no measured thermodynamic level or formation energy of this defect in an amorphous film, so those and their trends with composition are unchecked. HSE06's gap of amorphous InGaZnO₄ is 21% under measured ones, and DD-PBE0's and HISS's are 8 to 9% over."], "members": [{"member": "cell 1, site 98 (In4)", "note": "The bare vacancy is shallow in r²SCAN.", "r²SCAN": 0.25, "HSE06": 0.16, "DD-PBE0": 0.12, "HISS": -0.2, "HSE06, relaxed": 0.2}, {"member": "cell 4, site 133 (In3Zn)", "note": "The bare vacancy is shallow in r²SCAN.", "r²SCAN": -0.18, "HSE06": -0.2, "DD-PBE0": -0.24, "HISS": -0.48, "HSE06, relaxed": -0.2}, {"member": "cell 6, site 86 (In3Zn)", "r²SCAN": 0.27, "HSE06": 0.25, "DD-PBE0": 0.23, "HISS": 0.09, "HSE06, relaxed": 0.24}], "agreement": {"margin": 0.05, "all methods": {"on_each_member's_sign": {"agree": 2, "disagree": 1}, "on_each_pair's_order": {"agree": 2, "disagree": 0, "too_close_to_tell": 1}}, "HSE06 against r²SCAN": {"on_each_member's_sign": {"agree": 3, "disagree": 0}, "on_each_pair's_order": {"agree": 2, "disagree": 0, "too_close_to_tell": 1}, "mean_difference": -0.0433, "mean_absolute_difference_as_percent_of_the_mean_size": 18.6, "mean_absolute_difference_in_changes_between_members_as_percent_of_their_mean_size": 15.6}, "DD-PBE0 against r²SCAN": {"on_each_member's_sign": {"agree": 3, "disagree": 0}, "on_each_pair's_order": {"agree": 2, "disagree": 0, "too_close_to_tell": 1}, "mean_difference": -0.0767, "mean_absolute_difference_as_percent_of_the_mean_size": 32.9, "mean_absolute_difference_in_changes_between_members_as_percent_of_their_mean_size": 20.0}, "HISS against r²SCAN": {"on_each_member's_sign": {"agree": 2, "disagree": 1}, "on_each_pair's_order": {"agree": 2, "disagree": 0, "too_close_to_tell": 1}, "mean_difference": -0.31, "mean_absolute_difference_as_percent_of_the_mean_size": 132.9, "mean_absolute_difference_in_changes_between_members_as_percent_of_their_mean_size": 60.0}, "HSE06, relaxed against r²SCAN": {"on_each_member's_sign": {"agree": 3, "disagree": 0}, "on_each_pair's_order": {"agree": 2, "disagree": 0, "too_close_to_tell": 1}, "mean_difference": -0.0333, "mean_absolute_difference_as_percent_of_the_mean_size": 14.3, "mean_absolute_difference_in_changes_between_members_as_percent_of_their_mean_size": 6.7}}}, {"quantity": "the energy of filling the same site's vacancy from H₂, from charge +2 to 0, for each H and with electrons at the conduction edge, in eV", "methods_and_checks": ["Plane-wave PAW DFT, in periodic amorphous cells of about 72 metal atoms that a learned potential quenched and r²SCAN relaxed. r²SCAN found the structures, and the hybrids are single points there. DD-PBE0 has 1/ε∞ of exact exchange, and HISS is a double range-separated hybrid. \"HSE06, relaxed\" is no single point, but has each structure converged again in HSE06. At each charge DFT relaxed starting structures about the site, and for a full shell that stayed there a learned potential proposed more. The lowest form at the site was taken, which needn't be the lowest in the cell. Where hops were searched, it then settled, step by step, into any lower minimum that it reaches with its electrons kept, either over less than 0.2 eV or, if that minimum is no hop away, by a way no higher than its lowest hop. Values are for the settled form unless they say otherwise. At charge 0 only forms with both H on metals were searched, and others may lie lower. At +2, which was searched less widely, the pair is H₂, or one H on metal with a hydroxyl near it. A formation energy has the Fermi level at the conduction edge, counts O from ½O₂ and H from ½H₂ at rest, and has Kumagai and Oba's correction for a charge's images. A level (q/q′) is the Fermi level at which those charges tie. Levels are counted from the same method's conduction edge in the perfect cell, with its atoms at rest, so a negative one is in the gap and a positive one in the band. A site that has no such form, as one that traps nothing, has no value. From each method's conduction edge, 29 levels lay on average 0.57 eV higher in r²SCAN than in the RPA with G₀W₀'s edge, and 0.40 higher in HSE06 (19 and 14% of G₀W₀'s gap). DD-PBE0's and HISS's differed from the RPA's by 2 and 5% of it (root mean squares), though their gaps are 17% wider. In a larger sample r²SCAN's offset from the RPA was about 60% greater in Ga₂O₃ than in In-rich films, and HSE06's 35% (from seven and eight levels), so both probably understate a fall in levels with Ga. Shallow forms may ionise in a larger cell, and are commonest in films with little Ga. We found no measured thermodynamic level or formation energy of this defect in an amorphous film, so those and their trends with composition are unchecked. HSE06's gap of amorphous InGaZnO₄ is 21% under measured ones, and DD-PBE0's and HISS's are 8 to 9% over."], "members": [{"member": "cell 1, site 98 (In4)", "r²SCAN": 0.99, "HSE06": 0.8, "DD-PBE0": 0.46, "HISS": 0.31, "HSE06, relaxed": 0.76}, {"member": "cell 2, site 171 (In3Ga)", "r²SCAN": 1.05, "HSE06": 0.94, "DD-PBE0": 0.6, "HISS": 0.57, "HSE06, relaxed": 0.9}, {"member": "cell 3, site 166 (In2GaZn)", "r²SCAN": 0.98, "HSE06": 0.82, "DD-PBE0": 0.48, "HISS": 0.37, "HSE06, relaxed": 0.78}, {"member": "cell 4, site 133 (In3Zn)", "r²SCAN": 0.22, "HSE06": 0.12, "DD-PBE0": -0.22, "HISS": -0.31, "HSE06, relaxed": 0.09}, {"member": "cell 6, site 86 (In3Zn)", "r²SCAN": 0.61, "HSE06": 0.5, "DD-PBE0": 0.16, "HISS": 0.08, "HSE06, relaxed": 0.41}], "agreement": {"margin": 0.05, "all methods": {"on_each_member's_sign": {"agree": 4, "disagree": 1}, "on_each_pair's_order": {"agree": 9, "disagree": 0, "too_close_to_tell": 1}}, "HSE06 against r²SCAN": {"on_each_member's_sign": {"agree": 5, "disagree": 0}, "on_each_pair's_order": {"agree": 9, "disagree": 0, "too_close_to_tell": 1}, "mean_difference": -0.134, "mean_absolute_difference_as_percent_of_the_mean_size": 17.4, "mean_absolute_difference_in_changes_between_members_as_percent_of_their_mean_size": 11.3}, "DD-PBE0 against r²SCAN": {"on_each_member's_sign": {"agree": 4, "disagree": 1}, "on_each_pair's_order": {"agree": 9, "disagree": 0, "too_close_to_tell": 1}, "mean_difference": -0.474, "mean_absolute_difference_as_percent_of_the_mean_size": 61.6, "mean_absolute_difference_in_changes_between_members_as_percent_of_their_mean_size": 11.3}, "HISS against r²SCAN": {"on_each_member's_sign": {"agree": 4, "disagree": 1}, "on_each_pair's_order": {"agree": 9, "disagree": 0, "too_close_to_tell": 1}, "mean_difference": -0.566, "mean_absolute_difference_as_percent_of_the_mean_size": 73.5, "mean_absolute_difference_in_changes_between_members_as_percent_of_their_mean_size": 23.5}, "HSE06, relaxed against r²SCAN": {"on_each_member's_sign": {"agree": 5, "disagree": 0}, "on_each_pair's_order": {"agree": 9, "disagree": 0, "too_close_to_tell": 1}, "mean_difference": -0.182, "mean_absolute_difference_as_percent_of_the_mean_size": 23.6, "mean_absolute_difference_in_changes_between_members_as_percent_of_their_mean_size": 12.3}}}, {"quantity": "the barrier of the lowest hop found at charge 0 (H moves among the metals), in eV", "methods_and_checks": ["Plane-wave PAW DFT, in periodic amorphous cells of about 72 metal atoms that a learned potential quenched and r²SCAN relaxed. r²SCAN found the structures, and the hybrids are single points there. DD-PBE0 has 1/ε∞ of exact exchange, and HISS is a double range-separated hybrid. \"HSE06, relaxed\" is no single point, but has each structure converged again in HSE06. At each charge DFT relaxed starting structures about the site, and for a full shell that stayed there a learned potential proposed more. The lowest form at the site was taken, which needn't be the lowest in the cell. Where hops were searched, it then settled, step by step, into any lower minimum that it reaches with its electrons kept, either over less than 0.2 eV or, if that minimum is no hop away, by a way no higher than its lowest hop. Values are for the settled form unless they say otherwise. At charge 0 only forms with both H on metals were searched, and others may lie lower. At +2, which was searched less widely, the pair is H₂, or one H on metal with a hydroxyl near it. A hop moves an O or H by over 1.5 Å to another site, or changes what an H is bonded to. It keeps any trapped electrons at every minimum and saddle on its way, and in r²SCAN has a barrier back of at least 0.15 eV. Its barrier is r²SCAN's highest saddle over the start, with no zero-point energy or correction for images. Where it has several, those within 0.1 eV of that one were tested too, and some lower ones, as where its prefactor is large. Its rate adds the waiting time over any of them that lengthens the wait by a quarter or more in some method. An untested one may still be the slowest. A rate is along that one way, and counts no time in any minimum but the start. A hop's end may fall further. A single hop may be undone, so these aren't the activation energies of diffusion. A hop is a site's lowest of its sort in r²SCAN, even where the defect would sooner ionise. A site has no value where none of that sort was converged, and may have none where its search suggests a lower one, so those that have one needn't be typical. Nor has it one in a method in which the hop is shallow, with a filled level at its start or a counted saddle over the conduction edge or within 0.3 eV of it. Against the RPA at the same structures, 36 barriers of defects with H were on average 12% lower in r²SCAN, and 7 to 8% in HSE06 and DD-PBE0, while HISS's scattered by 12%. For 24 of bare vacancies, the root mean square difference was 5% in HSE06 and DD-PBE0, 10% in r²SCAN and 14% in HISS. Converged again in cells eight times as large, in r²SCAN at the lower cutoff, 61 barriers moved by 0.10 eV (root mean square; 12% of their mean), and most where the defect rearranges the film widely. Nine more had saddles whose filled level lay over r²SCAN's conduction edge or within 0.3 eV of it, and at least four of those ionised. Even with their electrons kept at the defect, the nine fell by 25% on average (17% in HSE06 at those structures), and two by over 75%. We found no measured barrier or rate that is known to be this defect's, so these values are unchecked. Models of films' anneals and transistors' drift that were built on like calculations have missed their tests against measurements."], "members": [{"member": "cell 1, site 98 (In4)", "r²SCAN": 0.57, "HSE06": 0.68, "DD-PBE0": 0.69, "HISS": 0.96, "HSE06, relaxed": 0.67}, {"member": "cell 2, site 171 (In3Ga)", "r²SCAN": 0.52, "HSE06": 0.52, "DD-PBE0": 0.52, "HISS": 0.56, "HSE06, relaxed": 0.54}, {"member": "cell 3, site 166 (In2GaZn)", "r²SCAN": 1.06, "HSE06": 1.02, "DD-PBE0": 1.03, "HISS": 1.06, "HSE06, relaxed": 1.03}, {"member": "cell 4, site 133 (In3Zn)", "note": "In r²SCAN it would probably ionise first.", "r²SCAN": 1.31, "HSE06": 1.37, "DD-PBE0": 1.38, "HISS": 1.49, "HSE06, relaxed": 1.39}, {"member": "cell 5, site 103 (In3)", "r²SCAN": 0.65, "HSE06": 0.69, "DD-PBE0": 0.7, "HISS": 0.8, "HSE06, relaxed": 0.69}, {"member": "cell 6, site 86 (In3Zn)", "r²SCAN": 1.0, "HSE06": 1.08, "DD-PBE0": 1.08, "HISS": 1.2, "HSE06, relaxed": 1.1}, {"member": "cell 7, site 169 (In4)", "r²SCAN": 0.73, "HSE06": 0.95, "DD-PBE0": 0.95, "HISS": 1.16, "HSE06, relaxed": 0.94}], "agreement": {"margin": 0.05, "all methods": {"on_each_member's_sign": {"agree": 7, "disagree": 0}, "on_each_pair's_order": {"agree": 16, "disagree": 3, "too_close_to_tell": 2}}, "HSE06 against r²SCAN": {"on_each_member's_sign": {"agree": 7, "disagree": 0}, "on_each_pair's_order": {"agree": 18, "disagree": 1, "too_close_to_tell": 2}, "mean_difference": 0.0671, "mean_absolute_difference_as_percent_of_the_mean_size": 9.4, "mean_absolute_difference_in_changes_between_members_as_percent_of_their_mean_size": 28.1}, "DD-PBE0 against r²SCAN": {"on_each_member's_sign": {"agree": 7, "disagree": 0}, "on_each_pair's_order": {"agree": 18, "disagree": 0, "too_close_to_tell": 3}, "mean_difference": 0.0729, "mean_absolute_difference_as_percent_of_the_mean_size": 9.8, "mean_absolute_difference_in_changes_between_members_as_percent_of_their_mean_size": 27.6}, "HISS against r²SCAN": {"on_each_member's_sign": {"agree": 7, "disagree": 0}, "on_each_pair's_order": {"agree": 16, "disagree": 3, "too_close_to_tell": 2}, "mean_difference": 0.199, "mean_absolute_difference_as_percent_of_the_mean_size": 23.8, "mean_absolute_difference_in_changes_between_members_as_percent_of_their_mean_size": 55.1}, "HSE06, relaxed against r²SCAN": {"on_each_member's_sign": {"agree": 7, "disagree": 0}, "on_each_pair's_order": {"agree": 18, "disagree": 1, "too_close_to_tell": 2}, "mean_difference": 0.0743, "mean_absolute_difference_as_percent_of_the_mean_size": 9.9, "mean_absolute_difference_in_changes_between_members_as_percent_of_their_mean_size": 25.4}}}, {"quantity": "the barrier of the lowest hop found at charge 0 (from two H on metals to one H on metal and a hydroxyl), in eV", "methods_and_checks": ["Plane-wave PAW DFT, in periodic amorphous cells of about 72 metal atoms that a learned potential quenched and r²SCAN relaxed. r²SCAN found the structures, and the hybrids are single points there. DD-PBE0 has 1/ε∞ of exact exchange, and HISS is a double range-separated hybrid. \"HSE06, relaxed\" is no single point, but has each structure converged again in HSE06. At each charge DFT relaxed starting structures about the site, and for a full shell that stayed there a learned potential proposed more. The lowest form at the site was taken, which needn't be the lowest in the cell. Where hops were searched, it then settled, step by step, into any lower minimum that it reaches with its electrons kept, either over less than 0.2 eV or, if that minimum is no hop away, by a way no higher than its lowest hop. Values are for the settled form unless they say otherwise. At charge 0 only forms with both H on metals were searched, and others may lie lower. At +2, which was searched less widely, the pair is H₂, or one H on metal with a hydroxyl near it. A hop moves an O or H by over 1.5 Å to another site, or changes what an H is bonded to. It keeps any trapped electrons at every minimum and saddle on its way, and in r²SCAN has a barrier back of at least 0.15 eV. Its barrier is r²SCAN's highest saddle over the start, with no zero-point energy or correction for images. Where it has several, those within 0.1 eV of that one were tested too, and some lower ones, as where its prefactor is large. Its rate adds the waiting time over any of them that lengthens the wait by a quarter or more in some method. An untested one may still be the slowest. A rate is along that one way, and counts no time in any minimum but the start. A hop's end may fall further. A single hop may be undone, so these aren't the activation energies of diffusion. A hop is a site's lowest of its sort in r²SCAN, even where the defect would sooner ionise. A site has no value where none of that sort was converged, and may have none where its search suggests a lower one, so those that have one needn't be typical. Nor has it one in a method in which the hop is shallow, with a filled level at its start or a counted saddle over the conduction edge or within 0.3 eV of it. Against the RPA at the same structures, 36 barriers of defects with H were on average 12% lower in r²SCAN, and 7 to 8% in HSE06 and DD-PBE0, while HISS's scattered by 12%. For 24 of bare vacancies, the root mean square difference was 5% in HSE06 and DD-PBE0, 10% in r²SCAN and 14% in HISS. Converged again in cells eight times as large, in r²SCAN at the lower cutoff, 61 barriers moved by 0.10 eV (root mean square; 12% of their mean), and most where the defect rearranges the film widely. Nine more had saddles whose filled level lay over r²SCAN's conduction edge or within 0.3 eV of it, and at least four of those ionised. Even with their electrons kept at the defect, the nine fell by 25% on average (17% in HSE06 at those structures), and two by over 75%. We found no measured barrier or rate that is known to be this defect's, so these values are unchecked. Models of films' anneals and transistors' drift that were built on like calculations have missed their tests against measurements."], "members": [{"member": "cell 1, site 98 (In4)", "HSE06": 1.49, "DD-PBE0": 1.53, "HISS": 2.01, "HSE06, relaxed": 1.47}, {"member": "cell 4, site 133 (In3Zn)", "note": "In r²SCAN it would probably ionise first.", "HSE06": 1.7, "DD-PBE0": 1.73, "HISS": 2.04, "HSE06, relaxed": 1.7}, {"member": "cell 5, site 103 (In3)", "HSE06": 1.07, "DD-PBE0": 1.09, "HISS": 1.28, "HSE06, relaxed": 1.06}], "agreement": {"margin": 0.05, "all methods": {"on_each_member's_sign": {"agree": 3, "disagree": 0}, "on_each_pair's_order": {"agree": 2, "disagree": 0, "too_close_to_tell": 1}}, "DD-PBE0 against HSE06": {"on_each_member's_sign": {"agree": 3, "disagree": 0}, "on_each_pair's_order": {"agree": 3, "disagree": 0}, "mean_difference": 0.03, "mean_absolute_difference_as_percent_of_the_mean_size": 2.1, "mean_absolute_difference_in_changes_between_members_as_percent_of_their_mean_size": 3.2}, "HISS against HSE06": {"on_each_member's_sign": {"agree": 3, "disagree": 0}, "on_each_pair's_order": {"agree": 2, "disagree": 0, "too_close_to_tell": 1}, "mean_difference": 0.357, "mean_absolute_difference_as_percent_of_the_mean_size": 25.1, "mean_absolute_difference_in_changes_between_members_as_percent_of_their_mean_size": 49.2}, "HSE06, relaxed against HSE06": {"on_each_member's_sign": {"agree": 3, "disagree": 0}, "on_each_pair's_order": {"agree": 3, "disagree": 0}, "mean_difference": -0.01, "mean_absolute_difference_as_percent_of_the_mean_size": 0.7, "mean_absolute_difference_in_changes_between_members_as_percent_of_their_mean_size": 3.2}}}, {"quantity": "the barrier of the lowest hop found at charge 0 (from two H on metals to H₂), in eV", "methods_and_checks": ["Plane-wave PAW DFT, in periodic amorphous cells of about 72 metal atoms that a learned potential quenched and r²SCAN relaxed. r²SCAN found the structures, and the hybrids are single points there. DD-PBE0 has 1/ε∞ of exact exchange, and HISS is a double range-separated hybrid. \"HSE06, relaxed\" is no single point, but has each structure converged again in HSE06. At each charge DFT relaxed starting structures about the site, and for a full shell that stayed there a learned potential proposed more. The lowest form at the site was taken, which needn't be the lowest in the cell. Where hops were searched, it then settled, step by step, into any lower minimum that it reaches with its electrons kept, either over less than 0.2 eV or, if that minimum is no hop away, by a way no higher than its lowest hop. Values are for the settled form unless they say otherwise. At charge 0 only forms with both H on metals were searched, and others may lie lower. At +2, which was searched less widely, the pair is H₂, or one H on metal with a hydroxyl near it. A hop moves an O or H by over 1.5 Å to another site, or changes what an H is bonded to. It keeps any trapped electrons at every minimum and saddle on its way, and in r²SCAN has a barrier back of at least 0.15 eV. Its barrier is r²SCAN's highest saddle over the start, with no zero-point energy or correction for images. Where it has several, those within 0.1 eV of that one were tested too, and some lower ones, as where its prefactor is large. Its rate adds the waiting time over any of them that lengthens the wait by a quarter or more in some method. An untested one may still be the slowest. A rate is along that one way, and counts no time in any minimum but the start. A hop's end may fall further. A single hop may be undone, so these aren't the activation energies of diffusion. A hop is a site's lowest of its sort in r²SCAN, even where the defect would sooner ionise. A site has no value where none of that sort was converged, and may have none where its search suggests a lower one, so those that have one needn't be typical. Nor has it one in a method in which the hop is shallow, with a filled level at its start or a counted saddle over the conduction edge or within 0.3 eV of it. Against the RPA at the same structures, 36 barriers of defects with H were on average 12% lower in r²SCAN, and 7 to 8% in HSE06 and DD-PBE0, while HISS's scattered by 12%. For 24 of bare vacancies, the root mean square difference was 5% in HSE06 and DD-PBE0, 10% in r²SCAN and 14% in HISS. Converged again in cells eight times as large, in r²SCAN at the lower cutoff, 61 barriers moved by 0.10 eV (root mean square; 12% of their mean), and most where the defect rearranges the film widely. Nine more had saddles whose filled level lay over r²SCAN's conduction edge or within 0.3 eV of it, and at least four of those ionised. Even with their electrons kept at the defect, the nine fell by 25% on average (17% in HSE06 at those structures), and two by over 75%. We found no measured barrier or rate that is known to be this defect's, so these values are unchecked. Models of films' anneals and transistors' drift that were built on like calculations have missed their tests against measurements."], "members": [{"member": "cell 4, site 133 (In3Zn)", "note": "In r²SCAN it would probably ionise first.", "HSE06": 1.79, "DD-PBE0": 1.82, "HISS": 1.99, "HSE06, relaxed": 1.8}, {"member": "cell 6, site 86 (In3Zn)", "DD-PBE0": 0.76, "HISS": 0.95, "HSE06, relaxed": 0.74}, {"member": "cell 7, site 169 (In4)", "HSE06": 1.14, "DD-PBE0": 1.16, "HISS": 1.34, "HSE06, relaxed": 1.14}], "agreement": {"margin": 0.05, "all methods": {"on_each_member's_sign": {"agree": 3, "disagree": 0}, "on_each_pair's_order": {"agree": 3, "disagree": 0}}, "HISS against DD-PBE0": {"on_each_member's_sign": {"agree": 3, "disagree": 0}, "on_each_pair's_order": {"agree": 3, "disagree": 0}, "mean_difference": 0.18, "mean_absolute_difference_as_percent_of_the_mean_size": 14.4, "mean_absolute_difference_in_changes_between_members_as_percent_of_their_mean_size": 1.9}, "HSE06, relaxed against DD-PBE0": {"on_each_member's_sign": {"agree": 3, "disagree": 0}, "on_each_pair's_order": {"agree": 3, "disagree": 0}, "mean_difference": -0.02, "mean_absolute_difference_as_percent_of_the_mean_size": 1.6, "mean_absolute_difference_in_changes_between_members_as_percent_of_their_mean_size": 0.0}, "HSE06 against DD-PBE0": {"on_each_member's_sign": {"agree": 2, "disagree": 0}, "on_each_pair's_order": {"agree": 1, "disagree": 0}, "mean_difference": -0.025, "mean_absolute_difference_as_percent_of_the_mean_size": 1.7, "mean_absolute_difference_in_changes_between_members_as_percent_of_their_mean_size": 1.5}}}]}